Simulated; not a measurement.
{"formula": "Ag6InCl12", "space_group": "R-3", "property": "electric field gradients and quadrupole couplings", "method": {"name": "r²SCAN+rVV10", "program": "dft", "known_error": "In our tests on 74 crystals, 83 quadrupole couplings of various elements lay typically 10% from the measured ones, and within 25% four times in five, though small ones can be far off."}, "notes": ["The gradients are for atoms at rest. Vzz is the tensor's principal value of largest size. A coupling is the size of eQVzz/h, for the isotope's tabulated quadrupole moment Q (Stone, IAEA, INDC(NDS)-0833, 2021). A site's number counts its element's sites in the structure's order.", "Spin–orbit coupling is left out, which can move the gradients at and beside In. In our tests it moved some heavy elements' by next to nothing, and Bi's in Bi₂Se₃ by over half."], "caution": "Some of these results are doubtful; see the notes after them.", "structure": {"cell": {"a": 11.254, "c": 12.15}, "sites": [["Ag", "18f", 0.0157, 0.2576, 0.6417], ["In", "3a", 0, 0, 0], ["Cl", "18f", 0.0086, 0.1868, 0.3739], ["Cl", "18f", 0.001, 0.1824, 0.8793]], "relaxed_in": "r²SCAN+rVV10", "starting_structure": "a calculated one from the Alexandria database"}, "values": {"sites": {"Ag": {"Vzz_1e21_V_per_m2": -3.79, "asymmetry": 0.61}, "In": {"Vzz_1e21_V_per_m2": 0.33, "asymmetry": 0.0, "isotope": "115In", "quadrupole_coupling_size_MHz": 6.25, "highest_NQR_line_MHz": 1.04}, "Cl1": {"Vzz_1e21_V_per_m2": 15.3, "asymmetry": 0.88, "Vzz_axis": "at 13° to its shortest bond (to Ag)", "isotope": "35Cl", "quadrupole_coupling_size_MHz": 30.3, "highest_NQR_line_MHz": 17.0}, "Cl2": {"Vzz_1e21_V_per_m2": -11.7, "asymmetry": 0.71, "Vzz_axis": "at 89° to its shortest bond (to Ag)", "isotope": "35Cl", "quadrupole_coupling_size_MHz": 23.2, "highest_NQR_line_MHz": 12.5}}}, "ground_state": {"method": "r²SCAN+rVV10", "program": "dft", "energy_above_hull_meV_per_atom": 27, "magnetic_order": "none"}, "notes_on_the_results": {"notes": ["By Löwdin's projections, Cl1's p orbital along the axis of Vzz holds 1.69 electrons, and the two across it 1.90 each on average; Cl2's p orbital along the axis of Vzz holds 1.95 electrons, and the two across it 1.77 each on average. These counts move charge from anions to cations, so they compare only between sites with like neighbours, and to about 0.03 electron. In our tests such counts followed large changes of a gradient, but not always those of about 10%.", "At Ag and In, a coarser mesh of k-points may change the gradient by up to a quarter, or by 0.04 × 10²¹ V/m² where it is small.", "Where the asymmetry is near 1, Vzz's sign and axis say little.", "The remaining notes are on the crystal's structure and ground state.", "The crystal's relaxation moved far from the starting structure.", "The crystal's strongest bonds, judged by their lengths, formed layers before its relaxation, and now form a three-dimensional network.", "By the formula's charges, there are holes on its Ag or its anions, which r²SCAN+rVV10 may spread too far. So the real crystal may have moments or a gap, as most other salts with such holes do in our calculations."]}, "run_times": {"this_property": ["r²SCAN+rVV10 single point with electric field gradients, 2 runs (19 atoms): 20 s (196 k-points) and 28 s (432 k-points) on 16 vCPUs (Intel Xeon).", "r²SCAN+rVV10 single point (19 atoms, 196 k-points): 25 s on 16 vCPUs (Intel Xeon).", "Together these used 19 vCPU-minutes."]}}